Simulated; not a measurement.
{"formula": "Mg2ZrRh2", "space_group": "Cmmm", "property": "Bader charges", "method": {"name": "r²SCAN, with Bader's analysis of the density", "program": "our DFT code", "known_error": "In our tests on over 100 crystals, our DFT code's and VASP's mean charges of an element differed by 0.01 e in the median, and by about 0.3 e at most, in perchlorates, where our DFT code's match a calculation with all the electrons."}, "notes": ["A Bader charge is not an oxidation state: in a salt it's usually smaller, and in an alloy it also counts how the atoms share the space.", "Our own script averages the atoms' charges, and gives any maximum of the density on a bond between two like atoms of a non-metal or metalloid to those atoms.", "Electrons between the atoms, as in an electride, count as an atom's unless the density has a maximum there."], "structure": {"cell": {"a": 3.202, "b": 18.403, "c": 3.166}, "sites": [["Mg", "4i", 0, 0.1735, 0], ["Zr", "2a", 0, 0, 0], ["Rh", "4j", 0, 0.4134, 0.5]], "relaxed_in": "r²SCAN", "starting_structure": "a calculated one from the Alexandria database"}, "values": {"mean_charges_e": {"Mg": 1.24, "Zr": 1.64, "Rh": -2.06}, "mean_basin_volumes_Å3": {"Mg": 11.2, "Zr": 12.5, "Rh": 29.2}}, "ground_state": {"method": "r²SCAN", "program": "our DFT code", "energy_above_hull_meV_per_atom": 92, "magnetic_order": "none"}, "run_times": {"this_property": ["Our DFT code, r²SCAN single point with Bader charges (5 atoms, 960 k-points): 15 s on 4 vCPUs (Intel Xeon)."]}}